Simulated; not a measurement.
{"formula": "AgAu2GeSe4", "space_group": "I222", "property": "plasma frequency and Fermi velocity", "method": {"name": "r²SCAN+rVV10", "program": "The DFT code and BoltzTraP2 26.3.1", "known_error": "In our tests on 28 metals, its plasma frequencies missed the measured ones by 13% in the median and were mostly too high, most of all in the magnets Fe and FeSn, at 1.7 and 2.6 times the measured."}, "notes": ["BoltzTraP2 interpolated the bands from 188 irreducible k-points. The sums over the Fermi surface are at 300 K, without spin–orbit coupling. The plasma frequency is Drude's, unscreened. All electrons are taken to have one mean free path λ, which isn't calculated. Correlations that make electrons heavier are left out."], "values": {"plasma_frequency_eV": 1.63, "rms_fermi_velocity_1e5_m_per_s": 1.85, "resistivity_times_mean_free_path_1e-16_ohm_m2": 36.4, "lowest_plasma_frequency_eV": 1.58, "highest_plasma_frequency_eV": 1.68, "resistivity_times_mean_free_path_along_best_axis_1e-16_ohm_m2": 32.9, "resistivity_times_mean_free_path_along_worst_axis_1e-16_ohm_m2": 42.0}, "structure": {"cell": {"a": 6.616, "b": 6.344, "c": 9.022}, "sites": [["Ag", "2a", 0, 0, 0], ["Au", "4h", 0.5, 0.2685, 0], ["Ge", "2d", 0, 0.5, 0], ["Se", "8k", 0.2009, 0.2831, 0.8414]], "relaxed_in": "r²SCAN+rVV10", "starting_structure": "a calculated one from the Alexandria database"}, "ground_state": {"method": "r²SCAN+rVV10", "program": "dft", "energy_above_hull_meV_per_atom": 96, "magnetic_order": "none"}, "notes_on_the_results": {"notes": ["The plasma frequency is 1.68 eV along c, 1.64 along b and 1.58 along a, with a root mean square of 1.63. On their own k-mesh, these sums have 0.71 states per eV and atom at the Fermi level.", "The resistivity times λ is 32.9 × 10⁻¹⁶ Ω m² along b, 35.4 along c and 42.0 along a, with a harmonic mean of 36.4."]}, "run_times": {"this_property": ["r²SCAN+rVV10 single point with band energies, 3 runs (8 atoms, 6×6×6 k-mesh): from 10 s (bands at 71 k-points) to 27 s (bands at 320 k-points) on 16 vCPUs, summing to 55 s.", "BoltzTraP2, band interpolation and Boltzmann transport, 2 runs (8 atoms, 3 bands): 2 s (71 irreducible k-points) and 3 s (188 irreducible k-points) on 4 vCPUs (Intel Xeon).", "Together these used 15 vCPU-minutes."]}}